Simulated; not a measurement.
{"formula": "BaMg6Ag2", "space_group": "P4/mmm", "property": "electric field gradients and quadrupole couplings", "method": {"name": "r²SCAN", "program": "dft", "known_error": "In our tests on 74 crystals, 83 quadrupole couplings of various elements lay typically 10% from the measured ones, and within 25% four times in five, though small ones can be far off."}, "notes": ["The gradients are for atoms at rest. Vzz is the tensor's principal value of largest size. A coupling is the size of eQVzz/h, for the isotope's tabulated quadrupole moment Q (Stone, IAEA, INDC(NDS)-0833, 2021). A site's number counts its element's sites in the structure's order."], "caution": "Some of these results are doubtful; see the notes after them.", "structure": {"cell": {"a": 4.616, "c": 10.511}, "sites": [["Ba", "1a", 0, 0, 0], ["Mg", "1b", 0, 0, 0.5], ["Mg", "1d", 0.5, 0.5, 0.5], ["Mg", "4i", 0, 0.5, 0.2947], ["Ag", "2h", 0.5, 0.5, 0.1379]], "relaxed_in": "r²SCAN", "starting_structure": "a calculated one from the Alexandria database"}, "values": {"sites": {"Ba": {"Vzz_1e21_V_per_m2": 3.24, "asymmetry": 0.0, "isotope": "137Ba", "quadrupole_coupling_size_MHz": 18.5, "highest_NQR_line_MHz": 9.24}, "Mg1": {"Vzz_1e21_V_per_m2": 0.18, "asymmetry": 0.0, "Vzz_axis": "along c", "isotope": "25Mg", "quadrupole_coupling_size_MHz": 0.87, "highest_NQR_line_MHz": 0.261}, "Mg2": {"Vzz_1e21_V_per_m2": 0.48, "asymmetry": 0.0, "Vzz_axis": "along c", "isotope": "25Mg", "quadrupole_coupling_size_MHz": 2.3, "highest_NQR_line_MHz": 0.691}, "Mg3": {"Vzz_1e21_V_per_m2": -0.51, "asymmetry": 0.61, "Vzz_axis": "at right angles to c", "isotope": "25Mg", "quadrupole_coupling_size_MHz": 2.47, "highest_NQR_line_MHz": 0.695}, "Ag": {"Vzz_1e21_V_per_m2": -5.11, "asymmetry": 0.0}}}, "ground_state": {"method": "r²SCAN", "program": "dft", "energy_above_hull_meV_per_atom": 46, "magnetic_order": "none"}, "notes_on_the_results": {"notes": ["At Mg1, a coarser mesh of k-points changes the gradient by 14%.", "At Mg2, a coarser mesh of k-points changes the gradient by 5%.", "At Ba and Ag, a coarser mesh of k-points may change the gradient by up to a quarter, or by 0.04 × 10²¹ V/m² where it is small."]}, "run_times": {"this_property": ["r²SCAN single point with electric field gradients (9 atoms, 1,800 k-points): 13 s on 16 vCPUs (AMD EPYC).", "r²SCAN single point with electric field gradients (9 atoms, 784 k-points): 20 s on 4 vCPUs (AMD EPYC).", "Together these used 4.8 vCPU-minutes."]}}